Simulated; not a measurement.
{"formula": "Ba12Ag6Sn", "space_group": "Im-3", "property": "electric field gradients and quadrupole couplings", "method": {"name": "r²SCAN", "program": "dft", "known_error": "In our tests on 74 crystals, 83 quadrupole couplings of various elements lay typically 10% from the measured ones, and within 25% four times in five, though small ones can be far off."}, "notes": ["The gradients are for atoms at rest. Vzz is the tensor's principal value of largest size. A coupling is the size of eQVzz/h, for the isotope's tabulated quadrupole moment Q (Stone, IAEA, INDC(NDS)-0833, 2021).", "Spin–orbit coupling is left out, which can move the gradients at and beside Sn. In our tests it moved some heavy elements' by next to nothing, and Bi's in Bi₂Se₃ by over half."], "caution": "Some of these results are doubtful; see the notes after them.", "values": {"sites": {"Ba": {"Vzz_1e21_V_per_m2": 3.87, "asymmetry": 0.88, "Vzz_axis": "along ⟨100⟩", "isotope": "137Ba", "quadrupole_coupling_size_MHz": 22.1, "highest_NQR_line_MHz": 12.4}, "Ag": {"Vzz_1e21_V_per_m2": 7.95, "asymmetry": 0.61}, "Sn": {"Vzz_1e21_V_per_m2": 0.0}}}, "structure": {"cell": {"a": 11.695}, "sites": [["Ba", "24g", 0, 0.1803, 0.2967], ["Ag", "12e", 0.1215, 0, 0.5], ["Sn", "2a", 0, 0, 0]], "relaxed_in": "r²SCAN", "starting_structure": "a calculated one from the Alexandria database"}, "ground_state": {"method": "r²SCAN", "program": "dft", "energy_above_hull_meV_per_atom": 29, "magnetic_order": "none"}, "notes_on_the_results": {"notes": ["At Ag, a coarser mesh of k-points may change the gradient by up to a quarter, or by 0.04 × 10²¹ V/m² where it is small.", "Where the asymmetry is near 1, Vzz's sign and axis say little.", "The remaining notes are on the crystal's structure and ground state.", "No moments are counted, by the atomic spheres and the net moment, but the run that gives the ground state's energy is spin-polarised, which the real crystal may not be. Its spin density's absolute value adds up to 0.21 μB per atom. Other results here may be for a state without spin."]}, "run_times": {"this_property": ["r²SCAN single point with electric field gradients, 2 runs (19 atoms): 11 s (256 k-points) and 15 s (5×5×5 k-mesh) on 16 vCPUs."]}}